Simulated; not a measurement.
{"formula": "RuRh2Pd2", "space_group": "P-3m1", "property": "electric field gradients and quadrupole couplings", "method": {"name": "r²SCAN", "program": "our DFT code", "known_error": "In our tests on 74 crystals, 83 quadrupole couplings of various elements lay typically 10% from the measured ones, and within 25% four times in five, though small ones can be far off."}, "notes": ["The gradients are for atoms at rest. Vzz is the tensor's principal value of largest size. A coupling is the size of eQVzz/h, for the isotope's tabulated quadrupole moment Q (Stone, IAEA, INDC(NDS)-0833, 2021).", "The gradient at Pd is what is left of large parts that cancel. In our repeats of gradients over 0.3 × 10²¹ V/m² that passed our other checks, our DFT code's and VASP's sizes differed by over a quarter at 3 of 36 sites of Pd and 12 of 55 of Pt."], "caution": "Some of these results are doubtful; see the notes after them.", "values": {"sites": {"Ru": {"Vzz_1e21_V_per_m2": 1.29, "asymmetry": 0.0, "isotope": "101Ru", "quadrupole_coupling_size_MHz": 14.3, "highest_NQR_line_MHz": 4.29}, "Rh": {"Vzz_1e21_V_per_m2": 1.57, "asymmetry": 0.0}, "Pd": {"Vzz_1e21_V_per_m2": -0.33, "asymmetry": 0.0, "Vzz_axis": "along c", "isotope": "105Pd", "quadrupole_coupling_size_MHz": 5.21, "highest_NQR_line_MHz": 1.56}}}, "structure": {"cell": {"a": 2.704, "c": 11.176}, "sites": [["Ru", "1a", 0, 0, 0], ["Rh", "2d", "1/3", "2/3", 0.1897], ["Pd", "2d", "1/3", "2/3", 0.6055]], "relaxed_in": "r²SCAN", "starting_structure": "a calculated one from the Alexandria database"}, "ground_state": {"method": "r²SCAN", "program": "our DFT code", "energy_above_hull_meV_per_atom": 28, "magnetic_order": "none"}, "notes_on_the_results": {"notes": ["At Pd, a coarser mesh of k-points changes the gradient by 8%.", "By Löwdin's projections, Pd's d orbitals hold 9.28 electrons, and dxy + dx²−y² − (dxz + dyz)/2 − dz² is −0.04, with z along the axis of Vzz. These counts move charge from anions to cations, so they compare only between sites with like neighbours, and to about 0.03 electron. A positive imbalance makes Vzz more positive, but uneven p orbitals, which aren't counted, often outweigh it.", "At Ru and Rh, a coarser mesh of k-points may change the gradient by up to a quarter, or by 0.04 × 10²¹ V/m² where it is small."]}, "run_times": {"this_property": ["Our DFT code, r²SCAN single point with electric field gradients (5 atoms, 7,200 k-points): 13 s on 16 vCPUs (AMD EPYC).", "Our DFT code, r²SCAN single point with electric field gradients (5 atoms, 3,174 k-points): 22 s on 4 vCPUs (AMD EPYC).", "Our DFT code, r²SCAN single point (5 atoms, 1,620 k-points): 19 s on 4 vCPUs (AMD EPYC).", "Together these used 6.2 vCPU-minutes."]}}